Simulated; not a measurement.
{"formula": "LaPtGe3", "space_group": "I4mm", "property": "plasma frequency and Fermi velocity", "method": {"name": "r²SCAN", "program": "The DFT code and BoltzTraP2 26.3.1", "known_error": "In our tests on 28 metals, its plasma frequencies missed the measured ones by 13% in the median and were mostly too high, most of all in the magnets Fe and FeSn, at 1.7 and 2.6 times the measured."}, "notes": ["BoltzTraP2 interpolated the bands from 180 irreducible k-points. The sums over the Fermi surface are at 300 K, without spin–orbit coupling. The plasma frequency is Drude's, unscreened. All electrons are taken to have one mean free path λ, which isn't calculated. Correlations that make electrons heavier are left out."], "values": {"plasma_frequency_eV": 4.67, "rms_fermi_velocity_1e5_m_per_s": 8.34, "resistivity_times_mean_free_path_1e-16_ohm_m2": 19.5, "lowest_plasma_frequency_eV": 3.01, "highest_plasma_frequency_eV": 5.31, "resistivity_times_mean_free_path_along_best_axis_1e-16_ohm_m2": 15.4, "resistivity_times_mean_free_path_along_worst_axis_1e-16_ohm_m2": 42.2}, "structure": {"cell": {"a": 4.541, "c": 9.847}, "sites": [["La", "2a", 0, 0, 0], ["Pt", "2a", 0, 0, 0.3454], ["Ge", "2a", 0, 0, 0.5958], ["Ge", "4b", 0, 0.5, 0.2387]], "relaxed_in": "r²SCAN", "starting_structure": "a calculated one from the Alexandria database"}, "ground_state": {"method": "r²SCAN", "program": "dft", "energy_above_hull_meV_per_atom": 11, "magnetic_order": "none"}, "notes_on_the_results": {"notes": ["The plasma frequency is 5.31 eV in the ab plane and 3.01 along c, with a root mean square of 4.67. On their own k-mesh, these sums have 0.24 states per eV and atom at the Fermi level.", "The resistivity times λ is 15.4 × 10⁻¹⁶ Ω m² in the ab plane and 42.2 along c, with a harmonic mean of 19.5."]}, "run_times": {"this_property": ["r²SCAN single point with band energies, 3 runs (5 atoms, 432 k-points): from 9 s (bands at 84 k-points) to 32 s (bands at 320 k-points) on 4 vCPUs (AMD EPYC), summing to 52 s.", "BoltzTraP2, band interpolation and Boltzmann transport, 2 runs (5 atoms): 11 s (4 bands, 84 irreducible k-points) and 11 s (5 bands, 180 irreducible k-points) on 4 vCPUs (AMD EPYC).", "Together these used 4.9 vCPU-minutes."]}}